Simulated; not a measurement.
{"formula": "RbAg2SbS4", "space_group": "P3_221", "property": "relaxed structure and ground state", "method": {"name": "vdW-DF2", "program": "VASP 6.6.1", "in_general": "The crystal is relaxed with density functional theory in VASP, a plane-wave PAW code, using vdW-DF2, a nonlocal van der Waals functional, with spin. DFT starts from a learned potential's guess (PET-MAD or PET-OMat) where that lies near the starting structure, and from the starting structure too where the guess goes far. A few collinear magnetic orders are tried wherever a moment survives, and the relaxation keeps the starting symmetry unless such an order lowers it. All this is at 0 K, for perfectly ordered crystals, without zero-point energy, spin–orbit coupling or a Hubbard U. VASP gives the energies, forces and stresses, and our own optimiser moves the atoms and the cell, with the stress corrected for the finite cutoff."}, "values": {"volume_Å3_per_atom": 29.74, "density_g_per_cm3": 3.85, "formation_energy_eV_per_atom": -0.49, "band_gap_eV": 0.64, "least_direct_gap_eV": 0.8, "magnetic_order": "none"}, "structure": {"cell": {"a": 6.891, "c": 17.356}, "sites": [["Rb", "3a", 0.4439, 0, "2/3"], ["Ag", "6c", 0.1203, 0.3462, 0.5636], ["Sb", "3b", 0.2741, 0, "1/6"], ["S", "6c", 0.0225, 0.485, 0.9486], ["S", "6c", 0.0952, 0.7609, 0.5061]], "relaxed_in": "vdW-DF2", "starting_structure": "a measured one from the Crystallography Open Database", "before_relaxation": {"space_group": "P3_221", "cell": {"a": 6.63, "c": 16.7}, "sites": [["Rb", "3a", 0.443, 0, "2/3"], ["Ag", "6c", 0.0979, 0.3807, 0.5705], ["Sb", "3b", 0.2782, 0, "1/6"], ["S", "6c", 0.0198, 0.4934, 0.9467], ["S", "6c", 0.0924, 0.7598, 0.5079]]}}, "measured": ["Measured at an unlisted temperature: a = 6.630 Å and c = 16.700 Å (Schimek et al., Journal of Solid State Chemistry, 1996; COD 1509707). The relaxed volume is 12.3% larger. In the measured cell, the relaxed fractional coordinates put the farthest atom 0.35 Å from its measured place. One Ag atom's 4 nearest S in the measured crystal lie at a mean of 2.62 Å, and in the relaxed one the same atoms lie at a mean of 2.81 Å. Either the calculation or the measurement may be at fault, since published coordinates are often much less sure than the cell."], "notes_on_the_results": {"notes": ["Relaxed RbAg₂SbS₄: space group P3_221, 24 atoms in the primitive cell, 29.74 Å³ per atom, 3.85 g/cm³", "Neighbours: Rb has 8 S (2 at 3.51, 4 at 3.57 and 2 at 3.60 Å). Ag has 4 S (2 at 2.51 to 2.52 and 2 at 3.10 to 3.11 Å, the nearest two 165° apart) [AgS₄, with angles of 82 to 165°]. Sb has 4 S (2 at 2.43 and 2 at 2.44 Å) [SbS₄ tetrahedron]. S1 has 1 Sb at 2.43 Å, 2 Ag at 2.52 and 3.10 Å and 2 Rb at 3.57 and 3.60 Å. S2 has 1 Sb at 2.44 Å, 2 Ag at 2.51 and 3.11 Å and 2 Rb at 3.51 and 3.57 Å. The shortest Ag–Ag distance is 3.49 Å and Ag–Sb 3.82 Å.", "DFT ends in this structure both from the starting structure and from a learned potential's guess.", "Formation energy: −0.490 eV per atom, from bcc Rb (space group Im-3m), fcc Ag (space group Fm-3m), rhombohedral Sb (space group R-3m) and orthorhombic S₈ (space group Fddd).", "Magnetism: no moments survive from a start with parallel spins.", "Band gap (vdW-DF2): 0.64 eV, indirect, from A to Γ. At their nearest, the two edges' k-points lie 0.18 Å⁻¹ apart. The least direct gap is 0.80 eV, at a point near k = (0, 0, 0.17). Here k is in the reciprocal axes of the conventional cell."]}, "run_times": {"this_calculation": ["VASP, vdW-DF2 single point, 5 runs (24 atoms): from 3.4 min (9 k-points, spin-polarised, light settings) to 25 min (36 k-points) on 32 vCPUs, summing to 46 min.", "The learned potential PET-OMat, finite-difference Hessian to precondition DFT's relaxation, 2 runs (24 atoms): 10 to 14 s each on 4 vCPUs (AMD EPYC).", "VASP, vdW-DF2 relaxation, 2 runs (24 atoms): 9.4 min (9 k-points, 7 steps) and 25 min (36 k-points, 9 steps) on 32 vCPUs.", "VASP, vdW-DF2 single point with band energies (24 atoms, 36 k-points, bands at 73 k-points): 2.0 h on 32 vCPUs (Intel Xeon).", "Together these used 106 vCPU-hours."]}}